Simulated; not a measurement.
{"formula": "AlSiS", "space_group": "R-3m", "property": "band gap under pressure", "method": {"name": "r²SCAN+rVV10, from cells of slightly less and more volume with the shape and atoms relaxed, at 0 K", "program": "dft", "known_error": "In our tests of r²SCAN on nine mostly stiff crystals without moments, the gap's dE/d ln V was on average 1.0 eV from the measured one and its dE/dP 7 meV per GPa, though a soft crystal's error per GPa can be many times that."}, "notes": ["Its molecules, chains or layers are only weakly bound to one another, so the modulus, and any slope per GPa, is rough."], "caution": "Some of these results are doubtful; see the notes after them.", "values": {"gap_slope_with_pressure_meV_per_GPa": null, "gap_slope_with_log_volume_eV": null, "least_direct_gap_slope_with_log_volume_eV": -2.15, "hydrostatic_bulk_modulus_GPa": 36.6}, "structure": {"cell": {"a": 3.698, "c": 32.563}, "sites": [["Al", "6c", 0, 0, 0.2544], ["Si", "6c", 0, 0, 0.1799], ["S", "6c", 0, 0, 0.3828]], "relaxed_in": "r²SCAN+rVV10", "starting_structure": "a calculated one from the Alexandria database"}, "ground_state": {"method": "r²SCAN+rVV10", "program": "dft", "energy_above_hull_meV_per_atom": 24, "band_gap_eV": 1.1, "magnetic_order": "none"}, "notes_on_the_results": {"notes": ["With 2% less and more volume (steps of 0.02 in ln V), and the shape and atoms relaxed, the pressure changes by +0.84 and −0.62 GPa, which is a bulk modulus of 36.6 GPa. Each 1% of volume changes a by 0.15% and c by 0.70%.", "The r²SCAN+rVV10 gap changes by −38 meV when squeezed and by +51 meV when stretched. Those make no single slope. The squeezed side alone gives a dE/d ln V of 1.90 eV and the stretched side 2.55, and neither counts as a result.", "The least direct gap changes by +49 meV when squeezed and by −36 meV when stretched, so its dE/d ln V is −2.15 eV and its dE/dP is 58.6 meV per GPa.", "The remaining notes are on the crystal's structure and ground state.", "At its size, the gap in r²SCAN+rVV10 is typically 20 to 40% too narrow, by our tests, and can be under half the real one."]}, "run_times": {"this_property": ["r²SCAN+rVV10 relaxation in a fixed cell, 7 runs (6 atoms, 432 k-points): from 5 s (1 step) to 9 s (5 steps) on 16 vCPUs (AMD EPYC), summing to 50 s.", "r²SCAN+rVV10 single point with band energies, 3 runs (6 atoms, 100 k-points, bands at 39 k-points): 6 to 9 s each on 4 vCPUs (AMD EPYC), summing to 21 s.", "Together these used 15 vCPU-minutes."]}}